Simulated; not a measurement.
{"formula": "RbAg2AsO4", "space_group": "I-42m", "property": "orbital make-up of the electronic states", "method": {"name": "r²SCAN, with Löwdin's projections of the states", "program": "our DFT code", "known_error": "In our tests on 61 crystals, our DFT code and VASP agreed within 0.05 eV on a centre and 1 point on a share nine times in ten, but another choice of orbitals often changes a share by 10 to 60% of itself, and typically moves a centre by 0.1 eV, or by 0.3 for an early metal's d and 0.7 for a metal's p."}, "notes": ["Our DFT code projects the states on free atoms' orbitals, made orthogonal by Löwdin's method, and our own script averages over energy, so counts and shares are approximate.", "A shell's centre is the mean energy of the middle 80% of its filled states, over all its element's atoms, and its marks are the means around their 10% and 90% points. Its count includes its share of the bonds, so a formally empty shell has one too.", "What a shell has below the lowest energy that is counted, as in the 2s bands of N, O and F, is left out, so its count can be short.", "Energies are from the valence-band top, and states are counted down to −12 eV, or −17 for Rb 4p and As 4s. A shell may have gaps between its marks, so its centre is a mean and needn't be a level. Weight in a distant band can pull a mark far out, and the centre too.", "The shares of the highest filled and the lowest empty state are means over any states that are degenerate with them. Those within 0.3 eV can differ, since a flatter band nearby can outweigh that state.", "These states are calculated without spin–orbit coupling, which would split Rb 4p.", "The remaining notes are on the crystal's structure and ground state.", "r²SCAN puts Cu's and Ag's filled d levels too high, so such a compound's gap is typically 0.8 to 1.5 eV too narrow, and can close."], "caution": "Some of these results are doubtful; see the notes after them.", "values": {"filled_shells": {"Rb 4p": {"electrons_per_atom": 6.0, "centre_eV": -9.95, "lower_mark_eV": -10.1, "upper_mark_eV": -9.4}, "Ag 4d": {"electrons_per_atom": 9.9, "centre_eV": -2.12, "lower_mark_eV": -3.8, "upper_mark_eV": -0.9}, "As 4s": {"electrons_per_atom": 0.5, "centre_eV": -9.18, "lower_mark_eV": -10.0, "upper_mark_eV": -8.4}, "As 4p": {"electrons_per_atom": 1.2, "centre_eV": -5.7, "lower_mark_eV": -6.1, "upper_mark_eV": -3.1}, "O 2p": {"electrons_per_atom": 5.1, "centre_eV": -3.56, "lower_mark_eV": -6.5, "upper_mark_eV": -1.1}}, "shares_within_0.3_eV_of_the_valence_band_top_percent": {"Ag 4d": 50, "O 2p": 48, "the rest": 2}, "shares_within_0.3_eV_of_the_conduction_band_bottom_percent": {"O 2p": 6, "As 4s": 4, "Ag 4d": 2, "the rest": 88}, "shares_of_the_highest_filled_state_percent": {"O 2p": 50, "Ag 4d": 49, "the rest": 1}, "shares_of_the_lowest_empty_state_percent": {"As 4s": 4, "O 2p": 2, "Ag 4d": 2, "the rest": 92}}, "structure": {"cell": {"a": 5.907, "c": 7.3}, "sites": [["Rb", "2a", 0, 0, 0], ["Ag", "4d", 0, 0.5, 0.25], ["As", "2b", 0, 0, 0.5], ["O", "8i", 0.1675, 0.1675, 0.3671]], "relaxed_in": "r²SCAN", "starting_structure": "a calculated one, made by putting other elements into a structure from the Materials Project or the Crystallography Open Database and relaxing it with the learned potential PET-OMat"}, "ground_state": {"method": "r²SCAN", "program": "our DFT code", "energy_above_hull_meV_per_atom": 0, "magnetic_order": "none"}, "notes_on_the_results": {"notes": ["The highest energy at which Rb 4p holds most of the states is −9.82 eV, and the next band begins 0.45 eV above that.", "The rest of the states lies in shells that aren't named, such as most elements' outer s, or in no orbital, as between the atoms. At the conduction-band bottom it is so large that the named shells are a poor description. Most metals' empty p shells aren't projected on, so their neighbours' counts and shares take in part of that weight."]}, "run_times": {"this_property": ["Our DFT code, r²SCAN single point with density of states (8 atoms, 7×7×7 k-mesh, 13×13×13 k-mesh for the density of states): 15 s on 16 vCPUs (AMD EPYC)."]}}